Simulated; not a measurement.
{"formula": "Cs2GaCrF6", "space_group": "Fm-3m", "property": "band gap", "method": {"name": "HSE06, without phonons or spin–orbit coupling", "program": "dft", "known_error": "In our tests on 44 magnetic insulators of 3d metals, HSE06 missed the measured gap, mostly an edge of absorption, by 0.7 eV on average, and was usually too wide."}, "notes": ["Whether the gap is direct is judged in the zone of the magnetic cell, which is twice as large as the crystal's primitive cell and folds its bands.", "Excitations within a partly filled d shell can absorb light far below this gap.", "The remaining notes are on the crystal's structure and ground state.", "r²SCAN+U can choose the wrong magnetic order, or give one to a crystal that really has none."], "values": {"band_gap_eV": 5.07, "gap_type": "direct", "least_direct_gap_eV": 5.07, "sizes_of_the_largest_moments_within_atomic_spheres_μB": {"Cr": 2.45}}, "structure": {"cell": {"a": 8.948}, "sites": [["Cs", "8c", 0.25, 0.25, 0.25], ["Ga", "4a", 0, 0, 0], ["Cr", "4b", 0.5, 0.5, 0.5], ["F", "24e", 0.2845, 0, 0]], "relaxed_in": "r²SCAN+U (U = 1 eV on Cr)", "starting_structure": "a calculated one from the Alexandria database"}, "ground_state": {"method": "r²SCAN+U", "program": "dft", "energy_above_hull_meV_per_atom": 77, "band_gap_eV": 4.04, "magnetic_order": "antiferromagnetic"}, "run_times": {"this_property": ["HSE06 single point with band energies (20 atoms, 25 k-points, bands at 5 k-points, spin-polarised): 45 s on 16 vCPUs (Intel Xeon)."]}}